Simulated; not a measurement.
{"formula": "UCuPO", "space_group": "P4/nmm", "property": "magnetic ordering temperature, exchange couplings and magnons", "method": {"name": "r²SCAN fit to collinear orders' energies, with a classical Monte Carlo", "program": "The DFT code and UppASD 6.0.2", "known_error": "Our tests had too few crystals with such spins to give its error."}, "notes": ["The couplings are from the energies of collinear orders, with the relaxed crystal held. 15 runs were made, in cells of up to 32 atoms. The k-meshes have 54 to 144 points.", "The Curie–Weiss temperature is much rougher than an ordering temperature, and can have the wrong sign where couplings compete.", "With the same couplings, quantum spins S would have mean-field and Curie–Weiss temperatures (S + 1)/S times as large as these classical ones.", "The remaining notes are on the crystal's structure and ground state.", "A partly filled 5f shell has several states in r²SCAN, and a calculation can end in one that is up to 0.1 eV per atom above the lowest, with another gap and another ranking of the magnetic orders.", "The ground state's moments on uranium are the spins alone, without the orbital moments that spin–orbit coupling brings. The real moments on uranium, and their order, may be quite different, or they may vanish.", "r²SCAN puts the filled 5f levels of uranium too high and the empty ones too low, so the real gap may be much wider than r²SCAN's.", "With spin–orbit coupling a gap in r²SCAN is usually too narrow, so it needn't be nearer the real one than the gap without.", "r²SCAN can choose the wrong magnetic order, or give one to a crystal that really has none."], "caution": "Some of these results are doubtful; see the notes after them.", "structure": {"origin_choice": 2, "cell": {"a": 3.787, "c": 8.282}, "sites": [["U", "2c", 0.25, 0.25, 0.3355], ["Cu", "2a", 0.75, 0.25, 0], ["P", "2c", 0.25, 0.25, 0.8282], ["O", "2b", 0.75, 0.25, 0.5]], "relaxed_in": "r²SCAN", "starting_structure": "a measured one from the Crystallography Open Database"}, "values": {"neel_temperature_K": null}, "measured": ["The measured magnetic order of its U atoms is antiferromagnetic (quoted by Wikipedia).", "A real order can be non-collinear, or repeat over a longer distance than any of the few arrangements that are calculated."], "ground_state": {"method": "r²SCAN", "program": "dft", "energy_above_hull_meV_per_atom": 0, "magnetic_order": "antiferromagnetic"}, "notes_on_the_results": {"notes": ["Because of the f moments of U, none of the figures below is given as a value.", "They are fitted to E = −Σ J e·e over pairs of unit vectors, so a positive J favours parallel spins. There are 6 couplings, out to 7.6 Å, which take in those of longer bonds. The fit misses the energies by 2.3 meV per spin, where those energies span 110 meV per spin. So large a misfit could hide weak couplings that matter, so the results are rough. The spins are U 2.0 μB, by the orders' net moments. Spin–orbit coupling is left out, and the functional describes the f moments of U badly, so what follows may be far from the truth.", "The chief couplings in meV, each with the first atom's number of such neighbours and how their spins lie: U–U +24.3 (4 at 3.79 Å, parallel), −3.1 (4 at 3.82 Å, opposed), +8.4 (4 at 5.36 Å, parallel), −3.1 (4 at 6.17 Å, opposed), +0.9 (8 at 6.58 Å, opposed), +3.7 (4 at 7.57 Å, parallel).", "All of one atom's couplings add up to: U +162 meV. In such a sum each counts as positive where it favours this order. In the model, parallel spins lie 17 meV per spin above this order, with the structure held.", "In the model this order is stable against every small turn, so no spiral, canting or other order lies lower.", "In a classical Monte Carlo (UppASD) it orders at 464 K, against 628 K in mean field. The Curie–Weiss temperature is +496 K.", "Magnons, by UppASD's linear spin-wave theory without anisotropy: their band is 214 meV wide, and long waves travel at 25 km/s in the fastest direction and 9.6 in the slowest. The highest magnons lie above this calculation's gap of about 0.17 eV, though the theory assumes that they lie far below the electrons' own excitations. So their bandwidth may be far too high."]}, "run_times": {"this_property": ["r²SCAN single point, 9 runs (spin-polarised): from 31 s (8 atoms, 144 k-points) to 99 s (16 atoms, 72 k-points) on 4 vCPUs (AMD EPYC), summing to 9.9 min.", "r²SCAN single point, 6 runs (32 atoms, 54 k-points, spin-polarised): 58 s to 8.0 min each on 16 vCPUs (AMD EPYC), summing to 18 min.", "UppASD, classical Heisenberg Monte Carlo temperature scan with the model's ground state and spin waves (2 spins and 28 couplings per cell, supercells of some thousands of spins): 20 s on 16 vCPUs (AMD EPYC).", "Together these used 5.4 vCPU-hours."]}}